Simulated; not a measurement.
{"formula": "Ba2ZrS4", "space_group": "I4/mmm", "property": "point defect", "of": {"defect": "interstitial Ba"}, "method": {"name": "HSE06 supercell at one k-point, with the atoms held where r²SCAN+rVV10 left them after a search in PBEsol, and corrected for its size", "program": "VASP 6.6.1, with our DFT code for the band gap and the permittivities, and pydefect 0.10.1 for the correction", "known_error": "This sort of defect wasn't checked systematically, but donors' levels deeper than 0.1 eV were 0.3 eV from measured ones on average, and anion vacancies' 0.5 eV."}, "notes": ["Charges from +2 to 0 were calculated, in a supercell of 56 atoms whose images lie 9.9 Å apart. There, at one mean-value k-point, away from Γ, VASP relaxed six defect structures with PBEsol, and then, with r²SCAN+rVV10, the best at each charge that the defect held. A relaxation stops, often at its first step in the second functional, once it is predicted to gain under 4 meV more in the first or 8 meV in the second, and that gain is counted. One that runs out of steps may have up to 50 meV left. The size correction (after Kumagai and Oba) uses a static permittivity of 17 to 47 by axis.", "Only its likeliest places were calculated, so a lower one may have been missed."], "caution": "Some of these results are doubtful; see the notes after them.", "structure": {"cell": {"a": 4.959, "c": 15.761}, "sites": [["Ba", "4e", 0, 0, 0.3582], ["Zr", "2a", 0, 0, 0], ["S", "4c", 0, 0.5, 0], ["S", "4e", 0, 0, 0.1636]], "relaxed_in": "r²SCAN+rVV10", "starting_structure": "a calculated one from the Materials Project"}, "values": {"stable_charges": null, "transition_levels": null}, "ground_state": {"method": "r²SCAN+rVV10", "program": "our DFT code", "energy_above_hull_meV_per_atom": 0, "magnetic_order": "none"}, "notes_on_the_results": {"notes": ["The perfect crystal gains by a distortion that a defect or a carrier set off in another calculation, so it is probably unstable at 0 K, and these numbers are for the undistorted form.", "VASP then ran HSE06 on two of the defect's structures and on the perfect cell, with the atoms held. Those are the states that were stable in r²SCAN or might become so, and the hybrid hasn't tested any other charge. The valence-band top is the perfect cell's highest level, moved by r²SCAN's step from its k-point to the true top, and the gap of 1.4 eV is HSE06's by our DFT code.", "Its levels in HSE06 aren't settled, since not every run finished soundly.", "Counting from the valence-band top, the study from r²SCAN+rVV10's energies, in the same gap, has (+2/+1) shallow, about 0.014 eV from the conduction-band bottom by a hydrogen-like model; (+1/0) shallow, under 0.01 eV from the conduction-band bottom by a hydrogen-like model.", "These further numbers aren't settled. HSE06 has only a state at a charge of +2, and so no level.", "The remaining notes are on the crystal's structure and ground state.", "At its size, the gap in r²SCAN+rVV10 is typically 20 to 40% too narrow, by our tests, and can be under half the real one."]}, "run_times": {"this_property": ["Our DFT code, r²SCAN single point, 2 runs (7 atoms): 6 s (75 k-points) and 11 s (243 k-points) on 4 vCPUs (AMD EPYC).", "Our DFT code, r²SCAN single point with band energies, 3 runs (7 atoms, 147 k-points): from 7 s (bands at 4 k-points) to 12 s (bands at 66 k-points) on 4 vCPUs (AMD EPYC), summing to 28 s.", "Our DFT code, HSE06 single point with band energies (7 atoms, 72 k-points, bands at 1 k-point): 32 s on 16 vCPUs (AMD EPYC).", "Our DFT code, r²SCAN DFPT Γ-point phonons, permittivity and Born charges with their ground state (7 atoms, 147 k-points, 1,176-point k-mesh for the density and further k-points of its own for the field's response): 52 s on 16 vCPUs (AMD EPYC).", "Our DFT code, r²SCAN DFPT Γ-point phonons with their ground state (7 atoms, 512 k-points): 44 s on 16 vCPUs (AMD EPYC).", "pydefect, finite-size charge corrections, 7 runs: 2 to 4 s each on 4 vCPUs (AMD EPYC), summing to 21 s.", "Its runs, timed or not, include those on the perfect crystal, and the semilocal search for the defect's structures."]}}